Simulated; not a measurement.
{"formula": "K3CeU2S6", "space_group": "C2/m", "property": "electric field gradients and quadrupole couplings", "method": {"name": "r²SCAN+rVV10", "program": "dft", "known_error": "In our tests on 74 crystals, none a known magnet or with a U, 83 quadrupole couplings lay typically 10% from the measured ones, but small ones can be far off, and in four salts with nearly degenerate d orbitals Fe's Mössbauer splittings were mostly 1.6 to 3 times too large."}, "notes": ["The gradients are for atoms at rest. Vzz is the tensor's principal value of largest size. A coupling is the size of eQVzz/h, for the isotope's tabulated quadrupole moment Q (Stone, IAEA, INDC(NDS)-0833, 2021). A site's number counts its element's sites in the structure's order.", "Spin–orbit coupling is left out, which can move the gradients at and beside Ce and U. In our tests it moved some heavy elements' by next to nothing, and Bi's in Bi₂Se₃ by over half.", "The gradients are those of the magnetic state, whose order, uneven filling of the orbitals or slight distortion can give a site a gradient or an asymmetry that the structure's symmetry forbids. Where it makes a site's atoms differ, the largest is given. An NQR line leaves out the hyperfine field of that order, which would split it.", "The remaining notes are on the crystal's structure and ground state.", "r²SCAN leaves the 4f electron of trivalent Ce at the Fermi level, which can make an insulator a metal. A partly filled 4f shell has several states in r²SCAN, and a calculation can end in one that is up to 0.1 eV per atom above the lowest.", "A partly filled 5f shell has several states in r²SCAN, and a calculation can end in one that is up to 0.1 eV per atom above the lowest, with another gap and another ranking of the magnetic orders.", "The ground state's moments on uranium are the spins alone, without the orbital moments that spin–orbit coupling brings. The real moments on uranium, and their order, may be quite different, or they may vanish.", "r²SCAN puts the filled 5f levels of uranium too high and the empty ones too low, so the real gap may be much wider than r²SCAN's.", "With spin–orbit coupling a gap in r²SCAN+rVV10 is usually too narrow, so it needn't be nearer the real one than the gap without.", "r²SCAN+rVV10 can choose the wrong magnetic order, or give one to a crystal that really has none."], "caution": "The crystal's structure or ground state is in some doubt; see the notes after the results.", "values": {"sites": {"K1": {"Vzz_1e21_V_per_m2": -1.45, "asymmetry": 0.08, "Vzz_axis": "at 41° to its shortest bond (to S)", "isotope": "39K", "quadrupole_coupling_size_MHz": 2.12, "highest_NQR_line_MHz": 1.06}, "K2": {"Vzz_1e21_V_per_m2": -1.42, "asymmetry": 0.06, "Vzz_axis": "at 47° to its shortest bond (to S)", "isotope": "39K", "quadrupole_coupling_size_MHz": 2.07, "highest_NQR_line_MHz": 1.04}, "Ce": {"Vzz_1e21_V_per_m2": null}, "U": {"Vzz_1e21_V_per_m2": null}, "S1": {"Vzz_1e21_V_per_m2": 0.3, "asymmetry": 0.61, "isotope": "33S", "quadrupole_coupling_size_MHz": 0.502, "highest_NQR_line_MHz": 0.266}, "S2": {"Vzz_1e21_V_per_m2": 0.3, "asymmetry": 0.49, "isotope": "33S", "quadrupole_coupling_size_MHz": 0.497, "highest_NQR_line_MHz": 0.258}}}, "structure": {"cell": {"a": 7.201, "b": 12.472, "c": 7.675, "beta": 108.22}, "sites": [["K", "2a", 0, 0, 0], ["K", "4g", 0, 0.3348, 0], ["Ce", "2d", 0, 0.5, 0.5], ["U", "4h", 0, 0.1668, 0.5], ["S", "4i", 0.2315, 0, 0.7095], ["S", "8j", 0.2392, 0.3308, 0.71]], "relaxed_in": "r²SCAN+rVV10", "starting_structure": "a calculated one from the Alexandria database"}, "ground_state": {"method": "r²SCAN+rVV10", "program": "dft", "energy_above_hull_meV_per_atom": 0, "magnetic_order": "ferromagnetic", "kind_of_order_is_decided_in_this_method": false}, "notes_on_the_results": {"notes": ["In 10²¹ V/m², Vzz comes out as +4.7 (asymmetry 0.01) at Ce and +10.7 (asymmetry 0.00) at U. That isn't given as a value, since the f shell may be partly filled, and this calculation can't be relied on for which of its orbitals are filled.", "The remaining notes are on the crystal's structure and ground state.", "The magnetic order is undecided, since an order that lay near or below parallel spins in rougher runs has no final run on this structure."]}, "run_times": {"this_property": ["r²SCAN+rVV10 single point with electric field gradients, with its SCF unconverged, 2 runs (24 atoms, 144 k-points, spin-polarised): 19 to 37 min each on 16 vCPUs (Intel Xeon).", "r²SCAN+rVV10 single point with electric field gradients (24 atoms, 144 k-points, spin-polarised): 78 min on 32 vCPUs (Intel Xeon).", "Together these used 56 vCPU-hours."]}}